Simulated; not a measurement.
{"formula": "Rb2Ag2GeSe4", "space_group": "Fddd", "property": "Bader charges", "method": {"name": "r²SCAN+rVV10, with Bader's analysis of the density", "program": "our DFT code", "known_error": "In our tests on over 100 crystals, our DFT code's and VASP's mean charges of an element differed by 0.01 e in the median, and by about 0.3 e at most, in perchlorates, where our DFT code's match a calculation with all the electrons."}, "notes": ["A Bader charge is not an oxidation state: in a salt it's usually smaller, and in an alloy it also counts how the atoms share the space.", "Our own script averages the atoms' charges, and gives any maximum of the density on a bond between two like atoms of a non-metal or metalloid to those atoms.", "The remaining notes are on the crystal's structure and ground state.", "r²SCAN+rVV10 puts Cu's and Ag's filled d levels too high, so such a compound's gap is typically 0.6 to 1.1 eV too narrow, and can close."], "structure": {"origin_choice": 2, "cell": {"a": 6.597, "b": 13.865, "c": 22.554}, "sites": [["Rb", "16g", 0.125, 0.125, 0.3106], ["Ag", "16g", 0.125, 0.125, 0.5549], ["Ge", "8a", 0.125, 0.125, 0.125], ["Se", "32h", 0.0713, 0.2694, 0.4355]], "relaxed_in": "r²SCAN+rVV10", "starting_structure": "a calculated one from the Open Quantum Materials Database"}, "values": {"mean_charges_e": {"Rb": 0.81, "Ag": 0.24, "Ge": 0.98, "Se": -0.77}, "mean_basin_volumes_Å3": {"Rb": 28.1, "Ag": 24.9, "Ge": 15.6, "Se": 34.1}}, "ground_state": {"method": "r²SCAN+rVV10", "program": "our DFT code", "energy_above_hull_meV_per_atom": 0, "magnetic_order": "none"}, "run_times": {"this_property": ["Our DFT code, r²SCAN+rVV10 single point with Bader charges (18 atoms, 81 k-points): 24 s on 16 vCPUs (Intel Xeon)."]}}